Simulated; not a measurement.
{"step": "Si• + H₂O → Si–OH + H", "site": "a dangling bond on Si, backed by two O and one Si", "place": "1.4 Å into the amorphous SiO₂ from interface 1, Si(110) under SiO₂", "stack": "SiO₂ on Si(110)", "series": ["a molecule that passivates one dangling bond and frees an H atom (at H123, a dangling bond on Si, backed by two O and one Si) in a stack of SiO₂ on Si(110), by the molecule", "the step X• + H₂O → X–OH + H (X is the site's own atom), at the dangling bonds in a stack of SiO₂ on Si(110)", "X• + H₂O → X–OH + H (X is the site's own atom), at the dangling bond that H123 leaves in a stack of SiO₂ on Si(110), and in stacks of the same bonding, by the channel's share of Ge"], "model": "The clean cell has 231 atoms and is 10.9 × 11.5 Å in the plane. It repeats 19 Å of Si and 12 Å of amorphous SiO₂, with no vacuum. In the plane the Si has r²SCAN's lattice constant (a = 5.444 Å). The film is one small, fully bonded network of about 2.3 g/cm³, which stands in for the glass. The channel's atoms with one, two and three bonds to O number 10, 1 and 0 at interface 1, and 10, 0 and 0 at interface 2. The cell is one of 48 networks that were annealed by switching bonds under a model of springs, with six H atoms on chosen sorts of site. The learned potential PET-MAD relaxed the lowest, and r²SCAN chose among eight for a low energy, a clean gap, a small field in the channel and a usual density. The cell was aged until 47 anneals and pushes with PET-MAD proposed nothing that r²SCAN put 0.01 eV lower. r²SCAN then relaxed its atoms and its period. A real interface has many local structures, and this is only one.", "method": "Plane-wave PAW DFT in our DFT code, with waves that fade out about a cutoff of 510 eV and end at 561, the one k-point (¼, ¼, ¼) and 0.01 eV of Gaussian smearing. A model of springs sketched routes for this step, with its possible partners and the sides from which they meet. PET-MAD and another learned potential followed those, and proposed 8 routes. The meta-GGA r²SCAN took a single point at each one's top, and relaxed the ends of the lowest 5, with all atoms free in a fixed lattice. It ran a climbing-image nudged elastic band of five inner images on 2 of them, and the one with about the lowest top is given, with a preference for the named bonds and for low ends. The screened hybrid HSE06 then relaxed that route's ends and band again. The values in the double range-separated hybrid HISS and the long-range corrected hybrid LC-ωPBE are single points on HSE06's structures. The values in r²SCAN+rVV10 and the GGA RPBE are single points on r²SCAN's structures. The periodic images of each stage's fitted dipole are removed by this study's own model of layered dielectrics. Every functional's start, top and end were solved with a search for lower electronic states. This is one step at one site of one model, and another mechanism can be lower. The energies have no vibrations, tunnelling or temperature.", "known_errors": "Against 10 measured activation energies of H₂'s reaction with dangling bonds and of the H's loss, with zero-point terms, HSE06 was 0.35 eV off on average (16% of their size). That missed our marks, but beat predicting no change between like cases. The others' mean misses were: HISS 0.36 eV (17%), r²SCAN 0.39 eV (18%). At the Si and Ge of a channel, its barriers counted from H₂ in the gas were on average 0.33 eV too low (21%), and its energies to free an H atom 0.48 eV too high (18%). Some of the measured barriers count from H₂ dissolved in the oxide, which could move that first error by 0.1 eV (6%) either way. Those are all in Si, SiGe, SiC or SiO₂, and no other material's, passivant's or step's energy was checked. In 162 cases drawn at random, a wider search from another seed found a top over 0.1 eV lower in r²SCAN for 11, by up to 1.05 eV (65% of its barrier). In 124 cases, VASP's r²SCAN barrier on the same structures differed by 0.01 eV on average (0.9%). A site alone was relaxed once from the clean stack's structure, with no search for lower forms. ", "notes": ["In HSE06 and r²SCAN the H that is given off ends bonded to Si113, and not as a free atom.", "In HSE06 and r²SCAN the program warned that an end may lie above its minimum, which would make the barrier from it too low.", "In HSE06 the path passes a well of at least 0.47 eV, so it is more than one step, and only one of its tops was climbed.", "In HSE06 the path dips at least 0.41 eV under its start on that side of the top, so the barrier from that dip is higher.", "In r²SCAN the path passes a well of at least 0.43 eV, so it is more than one step, and only one of its tops was climbed.", "In r²SCAN the path dips at least 0.34 eV under its start on that side of the top, so the barrier from that dip is higher."], "conventions": "The reaction energy is the end's less the start's. Each is this route's own local minimum, with the reactants or the products side by side, and their lowest form can lie well under it. Atoms keep their numbers in the clean stack, but for added ones and the site's own H, which follow those, and z runs across the layers. Each near atom is given in one periodic image, so a bond may cross the cell's edge. An IAO charge is an atom's charge in our DFT code's intrinsic atomic orbitals.", "bonds_in_HSE06": {"broken": ["O232–H234"], "formed": ["Si113–H234", "Si122–O232"]}, "barrier_eV": {"HSE06": 0.53, "HISS": 0.64, "LC-ωPBE": 0.63, "r²SCAN": 0.44, "r²SCAN+rVV10": 0.44, "RPBE": 0.5}, "reverse_barrier_eV": {"HSE06": 1.06, "HISS": 1.16, "LC-ωPBE": 1.13, "r²SCAN": 1.07, "r²SCAN+rVV10": 1.05, "RPBE": 0.97}, "reaction_energy_eV": {"HSE06": -0.53, "HISS": -0.52, "LC-ωPBE": -0.5, "r²SCAN": -0.62, "r²SCAN+rVV10": -0.61, "RPBE": -0.47}, "eV over the neutral dangling bond alone and H₂O in the gas": {"start": {"HSE06": -0.1, "HISS": -0.16, "LC-ωPBE": -0.06, "r²SCAN": -0.3, "r²SCAN+rVV10": -0.5, "RPBE": 0.35}, "top": {"HSE06": 0.43, "HISS": 0.48, "LC-ωPBE": 0.57, "r²SCAN": 0.14, "r²SCAN+rVV10": -0.05, "RPBE": 0.85}, "end": {"HSE06": -0.63, "HISS": -0.68, "LC-ωPBE": -0.57, "r²SCAN": -0.92, "r²SCAN+rVV10": -1.1, "RPBE": -0.12}}, "agreement_of_the_functionals": {"spread_of_the_barrier": "0.20 eV, or 38% of HSE06's barrier", "all_give_the_reaction_energy_one_sign": true}, "paths": {"HSE06": {"distance_along_it_angstrom": [0.0, 3.21, 6.91, 10.41, 14.12, 15.49, 16.96], "uncorrected_energy_eV": [0.0, 0.05, -0.14, -0.11, -0.41, 0.53, -0.53], "lengths_angstrom": {"Si113–H234": [5.19, 5.31, 5.15, 4.5, 2.93, 2.07, 1.67], "Si122–O232": [3.4, 3.11, 2.61, 1.92, 1.82, 1.73, 1.63], "O232–H234": [0.97, 0.97, 0.96, 0.98, 0.99, 1.3, 2.89]}}, "r²SCAN": {"distance_along_it_angstrom": [0.0, 2.65, 5.52, 8.61, 11.65, 12.87, 14.26], "uncorrected_energy_eV": [0.0, 0.09, 0.06, -0.09, -0.34, 0.45, -0.62], "lengths_angstrom": {"Si113–H234": [5.12, 5.32, 4.93, 3.64, 3.12, 2.1, 1.66], "Si122–O232": [3.36, 3.48, 2.4, 1.84, 1.82, 1.74, 1.63], "O232–H234": [0.97, 0.97, 0.97, 0.97, 0.98, 1.3, 2.87]}}}, "hydrogen's_vibrations_in_r²SCAN": {"moving_atoms_with_all_others_held": ["H234"], "harmonic_modes_per_cm": {"start": [619, 1230, 3501], "top": ["1221i", 745, 860], "end": [461, 569, 1293]}, "zero_point_energy_to_add_eV": {"barrier": {"H": -0.232, "D": -0.164}, "reverse_barrier": {"H": -0.045, "D": -0.032}, "reaction_energy": {"H": -0.188, "D": -0.133}}}, "rates": {"about": "Estimates as (kT/h) exp(−barrier/kT), with any zero-point term above, and with no entropy or tunnelling. They are for atoms that already lie as at that end, so the supply of a reactant isn't in them. A barrier under 0.15 eV has none, nor has a path with no top between its ends, or an end that is held or that lies over a dip. The isotope ratio is from the harmonic partition functions of the modes above. An error of 0.1 eV is a factor of 18 at 125 °C, and of 6 at 400 °C.", "reverse at 125 °C": {"log10_per_second": {"HSE06": 0.1, "HISS": -1.2, "LC-ωPBE": -0.8, "r²SCAN": -0.1, "r²SCAN+rVV10": 0.2, "RPBE": 1.2}, "spread_in_decades": 2.4, "rate_over_that_with_D_for_every_moving_H": 1.7}, "reverse at 400 °C": {"log10_per_second": {"HSE06": 5.5, "HISS": 4.8, "LC-ωPBE": 5.0, "r²SCAN": 5.5, "r²SCAN+rVV10": 5.6, "RPBE": 6.2}, "spread_in_decades": 1.4, "rate_over_that_with_D_for_every_moving_H": 1.5}}, "electrons_in_HSE06": {"gap of Si, eV": 1.13, "start": {"iao_charges": {"O232": -0.75, "H233": 0.39, "H234": 0.39, "Si122": 1.03}, "hirshfeld_spins": {"Si122": 0.56, "Si113": 0.14}, "localised orbitals over the valence edge of Si": [{"eV": 0.0, "spin": "up", "filling": 1.0, "largest_shares": {"Si122": 0.41, "Si113": 0.16, "O228": 0.06}}]}, "top": {"iao_charges": {"O232": -0.71, "H233": 0.42, "H234": 0.18, "Si122": 1.44}, "hirshfeld_spins": {"H234": 0.18, "O232": 0.13, "Si113": 0.11, "Si105": 0.09}, "localised orbitals over the valence edge of Si": [{"eV": 1.05, "spin": "up", "filling": 1.0, "largest_shares": {"H234": 0.24, "Si105": 0.1, "O232": 0.09, "Si113": 0.08}}]}, "end": {"iao_charges": {"O232": -0.83, "H233": 0.39, "H234": -0.08, "Si122": 1.51}, "hirshfeld_spins": {"H234": 0.15, "Si117": 0.14, "Si113": 0.14, "Si105": 0.12}, "localised orbitals over the valence edge of Si": [{"eV": 0.41, "spin": "up", "filling": 1.0, "largest_shares": {"H234": 0.16, "Si113": 0.12, "Si105": 0.12, "Si117": 0.11}}]}}, "ends_in_HSE06": {"start": [{"atom": "O232", "bonds_angstrom": {"H233": 0.959, "H234": 0.969}, "bond_angles_degrees": [106.0]}, {"atom": "H233", "bonds_angstrom": {"O232": 0.959}}, {"atom": "H234", "bonds_angstrom": {"O232": 0.969}}, {"atom": "Si122", "bonds_angstrom": {"O228": 1.617, "O189": 1.629, "Si113": 2.348}, "bond_angles_degrees": [110.3, 110.7, 113.4]}], "end": [{"atom": "O232", "bonds_angstrom": {"H233": 0.964, "Si122": 1.626}, "bond_angles_degrees": [111.1]}, {"atom": "H233", "bonds_angstrom": {"O232": 0.964}}, {"atom": "H234", "bonds_angstrom": {"Si113": 1.666}}, {"atom": "Si122", "bonds_angstrom": {"O228": 1.612, "O189": 1.617, "O232": 1.626, "Si113": 2.337}, "bond_angles_degrees": [104.7, 107.7, 108.5, 109.1, 112.0, 114.4]}]}, "near_atoms_in_HSE06_angstrom": {"start": {"H234": [0.34, 1.86, 3.19], "O232": [1.14, 2.38, 3.03], "H233": [0.84, 3.27, 2.84], "Si113": [1.4, 0.06, -1.56], "Si122": [1.98, 0.04, 0.72], "O193": [-0.74, 2.2, -0.22], "O205": [-0.68, -2.4, -0.46], "Si118": [0.14, 2.06, -1.61], "Si117": [0.24, -1.97, -1.77], "O189": [2.65, -1.37, 1.2], "O176": [-3.24, -0.22, 0.04], "O228": [2.94, 1.28, 1.07], "O207": [-2.61, 1.8, 1.53], "O175": [-2.37, -0.7, 2.55], "Si142": [-3.22, 0.3, 1.57], "Si155": [-1.86, 2.94, 0.67], "O202": [-0.14, -1.72, 3.19], "Si130": [-1.24, -0.66, 3.72], "O163": [-0.94, 0.94, 3.89], "Si106": [-1.18, -1.85, -3.59], "Si108": [-2.56, 0.08, -3.37], "Si157": [3.52, -2.6, 0.63], "Si154": [3.46, 2.77, 0.76], "O177": [-1.22, 3.99, 1.73], "Si139": [-2.1, 1.82, 4.66], "O222": [3.6, 3.57, 2.15], "O194": [-2.25, 3.27, 4.01], "H129": [1.91, 2.17, 4.5], "Si132": [-1.62, 4.5, 3.21], "O128": [2.42, 2.06, 5.33], "O190": [-0.26, 4.96, 3.94], "Si156": [3.7, 4.62, 3.37], "O191": [2.29, 5.31, 3.81], "Si138": [0.93, -5.59, 4.38]}, "top, those over 0.1 Å from the start": {"H234": [0.0, 0.0, 0.0], "O232": [0.44, 0.11, 1.22], "H233": [0.18, 1.0, 1.51], "Si122": [2.05, 0.04, 0.6], "O193": [-0.69, 2.34, -0.2], "O228": [2.71, 1.38, 1.18], "O163": [-0.85, 0.94, 3.86], "H129": [2.02, 1.29, 5.14], "O128": [2.42, 2.15, 5.05], "O190": [-0.28, 4.9, 4.04]}, "end, those over 0.1 Å from the start": {"H234": [-0.29, -0.21, -1.27], "O232": [0.49, 0.19, 1.48], "H233": [0.01, 0.96, 1.18], "O193": [-0.66, 2.28, -0.18], "O228": [2.82, 1.32, 1.03], "O175": [-2.27, -0.69, 2.52], "O202": [-0.09, -1.81, 3.26], "Si130": [-1.13, -0.64, 3.7], "H129": [2.02, 1.27, 5.02], "O128": [2.42, 2.14, 5.05], "O190": [-0.3, 4.88, 4.07]}}, "other_routes_in_r²SCAN": ["Its top lies 0.19 eV over the given one's, and in it Si122–O232 doesn't change as named."], "run_times": ["r²SCAN relaxation in our DFT code (231 atoms): 48 s on 16 vCPUs (AMD EPYC).", "r²SCAN single point with a search for lower states in our DFT code, 5 runs (230 to 233 atoms): 91 to 342 s each on 16 vCPUs (AMD EPYC, AMD EPYC 9755, Intel Xeon, Intel Xeon 6975P-C).", "sketches of the reaction's routes from a model of springs: 3 s on 2 vCPUs (Intel Xeon).", "searches for saddles and their ends with a learned potential, and not DFT (233 atoms): 216 s on one shared H100.", "r²SCAN single point in our DFT code, 8 runs (233 atoms): 49 to 126 s each on 16 vCPUs (AMD EPYC, Intel Xeon).", "r²SCAN relaxation of a reaction's end in our DFT code, 19 runs (230 to 233 atoms): 143 to 676 s each on 16 vCPUs (AMD EPYC, Intel Xeon, Intel Xeon 6975P-C).", "search of the reaction's routes with the learned potential PET-MAD (233 atoms): 808 s on 16 vCPUs (Intel Xeon).", "r²SCAN elastic band in our DFT code (233 atoms): 3,378 s on 16 vCPUs (AMD EPYC).", "r²SCAN elastic band in our DFT code (233 atoms): 125 s on one H100.", "HSE06 relaxation in our DFT code (231 atoms): 241 s on 16 vCPUs (AMD EPYC).", "HSE06 single point with a search for lower states in our DFT code (231 atoms): 36 s on one H100.", "HSE06 relaxation of a reaction's end in our DFT code, 2 runs (233 atoms): 23 to 26 s each on one H100.", "HSE06 elastic band in our DFT code (233 atoms): 8,269 s on 32 vCPUs (AMD EPYC).", "HSE06 single point with a search for lower states in our DFT code, 3 runs (233 atoms): 422 to 2,109 s each on 32 vCPUs (AMD EPYC, Intel Xeon).", "HSE06 relaxation of a reaction's end in our DFT code (230 atoms): 15 s on one H200.", "HSE06 single point with a search for lower states in our DFT code (230 atoms): 33 s on one H200.", "HISS single point with a search for lower states in our DFT code, 3 runs (233 atoms): 734 to 1,122 s each on 32 vCPUs (AMD EPYC, Intel Xeon).", "HISS single point with a search for lower states in our DFT code (231 atoms): 59 s on one H100.", "HISS single point with a search for lower states in our DFT code (230 atoms): 56 s on one H200.", "RPBE single point with a search for lower states in our DFT code, 5 runs (230 to 233 atoms): 56 to 258 s each on 16 vCPUs (AMD EPYC, AMD EPYC 9755, Intel Xeon Platinum 8488C).", "r²SCAN+rVV10 single point with a search for lower states in our DFT code, 5 runs (230 to 233 atoms): 77 to 405 s each on 16 vCPUs (AMD EPYC, AMD EPYC 9755, Intel Xeon, Intel Xeon 6975P-C).", "LC-ωPBE single point with a search for lower states in our DFT code, 3 runs (233 atoms): 1,951 to 2,967 s each on 32 vCPUs (Intel Xeon).", "LC-ωPBE single point with a search for lower states in our DFT code (231 atoms): 69 s on one H100.", "LC-ωPBE single point with a search for lower states in our DFT code (230 atoms): 95 s on one H200.", "r²SCAN displacements of hydrogen in our DFT code, 3 runs (233 atoms): 409 to 682 s each on 16 vCPUs (AMD EPYC 9755, Intel Xeon 6975P-C)."]}